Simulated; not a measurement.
{"formula": "La2MnRh3P4", "space_group": "P-4m2", "property": "altermagnetism and spin splitting", "method": {"name": "r²SCAN", "program": "dft", "known_error": "Its classing of a given order agreed with a second analysis for all 137 antiferromagnets in our tests, so it is as sure as the calculated order and structure."}, "notes": ["The remaining notes are on the crystal's structure and ground state.", "A non-collinear magnetic order, of which none was calculated, may be lower.", "r²SCAN can give a metal moments that are too large, or that the real one lacks, and can choose the wrong order."], "caution": "The crystal's structure or ground state is in some doubt; see the notes after the results.", "values": {"is_altermagnet": false, "largest_spin_moment_within_a_sphere_μB": 3.63}, "structure": {"cell": {"a": 4.216, "c": 9.711}, "sites": [["La", "2g", 0, 0.5, 0.2606], ["Mn", "1a", 0, 0, 0], ["Rh", "1b", 0.5, 0.5, 0], ["Rh", "2g", 0, 0.5, 0.6072], ["P", "1c", 0.5, 0.5, 0.5], ["P", "1d", 0, 0, 0.5], ["P", "2g", 0, 0.5, 0.8625]], "relaxed_in": "r²SCAN", "starting_structure": "a calculated one from the Alexandria database"}, "ground_state": {"method": "r²SCAN", "program": "dft", "energy_above_hull_meV_per_atom": 18, "magnetic_order": "antiferromagnetic"}, "notes_on_the_results": {"notes": ["In the calculated order, spins are opposed in 3/4 of the Mn–Mn pairs at 4.22 Å and in half at 5.96 Å. The real crystal's pattern can be another.", "It isn't an altermagnet, since a translation takes one spin's atoms to the other's, which makes the two spins' bands the same at every k-point. None of the orders that were searched is one.", "The remaining notes are on the crystal's structure and ground state.", "In its magnetic order, a distortion shifts atoms by up to 0.02 Å, which is averaged out in the structure that is given."]}}